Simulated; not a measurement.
{"formula": "Sr2InTaO6", "space_group": "C2/m", "property": "point defect", "of": {"defect": "Sr vacancy"}, "method": {"name": "HSE06 supercell at one k-point, with the atoms held where r²SCAN left them after a search in PBEsol, and corrected for its size", "program": "VASP 6.6.1, with our DFT code for the band gap and the permittivities, and pydefect 0.10.1 for the correction", "known_error": "This sort of defect wasn't checked systematically, but donors' levels deeper than 0.1 eV were 0.3 eV from measured ones on average, and anion vacancies' 0.5 eV; it binds localised holes less deeply than our study in r²SCAN, by up to 2 eV in the widest gaps."}, "notes": ["Charges from +4 to −2 were calculated, in a supercell of 60 atoms whose images lie 9.9 Å apart. There, at one mean-value k-point, away from Γ, VASP relaxed 45 defect structures with PBEsol, and then, with r²SCAN, the best at each charge that the defect held. A relaxation stops, often at its first step in the second functional, once it is predicted to gain under 4 meV more in the first or 8 meV in the second, and that gain is counted. One that runs out of steps may have up to 50 meV left. The size correction (after Kumagai and Oba) uses a static permittivity of 18 to 32 by axis.", "Only the nearest neighbours are listed, so longer bonds may be left out.", "In such a compound of Ta, HSE06's gap may be too wide as well as too narrow, and the levels' depths err with it.", "The remaining notes are on the crystal's structure and ground state.", "In a wide-gap oxide of Ti, V, Nb, Ta, Mo or W, the gap in r²SCAN is typically 0 to 15% below the measured edge of absorption, by our tests."], "caution": "Some of these results are doubtful; see the notes after them.", "values": {"host_band_gap_eV": 5.72, "stable_charges": null, "transition_levels": [{"charges": "+2/-2", "above_valence_band_eV": null, "below_conduction_band_eV": null}]}, "structure": {"cell": {"a": 9.923, "b": 5.746, "c": 5.785, "beta": 125.39}, "sites": [["Sr", "4i", 0.2495, 0, 0.7412], ["In", "2a", 0, 0, 0], ["Ta", "2d", 0, 0.5, 0.5], ["O", "4i", 0.261, 0, 0.1848], ["O", "8j", 0.0415, 0.2585, 0.3029]], "relaxed_in": "r²SCAN", "starting_structure": "a calculated one from the Materials Project"}, "ground_state": {"method": "r²SCAN", "program": "our DFT code", "energy_above_hull_meV_per_atom": 0, "magnetic_order": "none"}, "notes_on_the_results": {"notes": ["VASP then ran HSE06 on five of the defect's structures and on the perfect cell, with the atoms held. Those are the states that were stable in r²SCAN or might become so, and the hybrid hasn't tested any other charge. The valence-band top is the perfect cell's highest level, moved by r²SCAN's step from its k-point to the true top, and the gap of 5.7 eV is HSE06's by our DFT code. These values leave out spin–orbit coupling, which narrows the ground state's gap by 0.02 eV.", "As the Fermi level rises through the gap, the defect's charge seems to go from +2 to −2. (+2/−2) isn't settled: at a charge of +1, its electron might trap itself in so polar a crystal, and no distortion that would trap it was calculated. Whatever that state's energy, the charges +2 and 0 cross 1.23 eV above the valence-band top and 4.49 eV below the conduction-band bottom. The charge of −2 may not be stable at all, since the state at a charge of +1 may lie lower.", "Counting from the valence-band top, the study from r²SCAN's energies, in the same gap, has (+2/−1) unsettled at 0.93 eV; (−1/−2) at 1.13 eV. That study's energy at a charge of −1 isn't plain r²SCAN's, whose self-interaction tends to spread a carrier. The trapped hole's energy is taken from its orbital, as calculated in the same structure without that carrier.", "At a charge of −2, its 7 nearest O (at first 2.50 to 2.92 Å away) move about 0.2 Å outwards. At a charge of +2, one O atom nearby moves 3.2 Å, into the empty site, and then has 2 O at 1.48 Å.", "At a charge of +2, HSE06 leaves a force of 1.3 eV/Å, net of any in the perfect cell, on an atom, so that state might gain up to some tenths of an eV by relaxing. With self-interaction taken out, the study in r²SCAN traps a hole 1.13 eV from the valence-band top, at a charge of −1. Methods can differ by half an eV or more on such a carrier, even on one structure.", "At a charge of +2 and 0 at least one starting structure didn't settle, or rearranged the whole cell, and is left out. At a charge of 0 or above, the vacancy's holes can bond the anions around it in many ways. So further starting structures brought those anions together, or moved one towards the empty site. The most promising new structures, if any, were also relaxed in r²SCAN, and count where it finds them clearly lower. A still lower one isn't ruled out.", "These further numbers aren't settled. By HSE06's own states, at +4, +2, 0, −1 and −2, (+2/−2) lies 1.03 eV above the valence-band top.", "The study in r²SCAN has these doubts, which the hybrid hasn't tested. With the Fermi level at the conduction-band bottom, In on Sr's site and a distant vacancy of In together cost 2.9 eV less, so there this vacancy may turn into such a pair.", "Another form of this crystal is 4 meV per atom lower, so this one may be unstable to a distortion that this supercell can't hold."]}, "run_times": {"this_property": ["Our DFT code, r²SCAN single point (10 atoms, 4×4×4 k-mesh): 10 s on 4 vCPUs (AMD EPYC).", "Our DFT code, HSE06 single point with band energies (10 atoms, 48 k-points, bands at 4 k-points): 37 s on 16 vCPUs (AMD EPYC).", "Our DFT code, r²SCAN single point with band energies (10 atoms, 5×5×5 k-mesh, bands at 4 k-points): 11 s on 4 vCPUs (AMD EPYC).", "Our DFT code, r²SCAN DFPT Γ-point phonons, permittivity and Born charges with their ground state (10 atoms, 4×4×4 k-mesh, further k-points of its own for the field's response): 16 s on 16 vCPUs (AMD EPYC).", "pydefect, finite-size charge corrections, 54 runs: 1 to 6 s each on 4 vCPUs, summing to 2.3 min.", "Its runs, timed or not, include those on the perfect crystal, and the semilocal search for the defect's structures."]}}